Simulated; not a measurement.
{"formula": "C20H8F10O4", "space_group": "P-1", "property": "spin–orbit splittings at the band edges", "method": {"name": "r²SCAN with spin–orbit coupling", "program": "dft", "known_error": "In our tests on 11 semiconductors with no atom heavier than tellurium, r²SCAN's split-off energies were typically 5% under the measured ones (in Carrier and Wei, arXiv:cond-mat/0403409), while its gaps are usually too narrow, and its spin splittings have had only one test against measurement (Sakano et al., arXiv:1205.3005)."}, "notes": ["The bands, and so the gap, were made self-consistent with spin–orbit coupling, with no atom moved.", "The crystal has an inversion, which with time reversal keeps every level twofold, so no band's spins are split.", "Coordinates of k are in the reciprocal axes of the conventional cell.", "The remaining notes are on the crystal's structure and ground state.", "In a crystal of molecules, the gap in r²SCAN+rVV10 was typically 35 to 45% narrower than by G₀W₀ in our tests."], "caution": "The crystal's structure or ground state is in some doubt; see the notes after the results.", "structure": {"cell": {"a": 4.437, "b": 5.505, "c": 18.163, "alpha": 95.35, "beta": 92.42, "gamma": 100.5}, "sites": [["C", "2i", 0.0655, 0.1107, 0.4842], ["C", "2i", 0.2802, 0.1147, 0.4339], ["C", "2i", 0.2966, 0.5933, 0.1383], ["C", "2i", 0.2554, 0.4744, 0.6831], ["C", "2i", 0.3203, 0.7034, 0.8099], ["C", "2i", 0.4048, 0.3467, 0.4039], ["C", "2i", 0.3644, 0.3987, 0.0917], ["C", "2i", 0.4202, 0.6346, 0.2109], ["C", "2i", 0.3873, 0.5123, 0.7614], ["C", "2i", 0.4398, 0.7494, 0.8826], ["H", "2i", 0.0131, 0.719, 0.4975], ["H", "2i", 0.0095, 0.4691, 0.6809], ["H", "2i", 0.3651, -0.0509, 0.4147], ["H", "2i", 0.3021, 0.3043, 0.6541], ["O", "2i", 0.3282, 0.5457, 0.4194], ["O", "2i", 0.3815, 0.686, 0.645], ["F", "2i", 0.1101, 0.7363, 0.1138], ["F", "2i", 0.1314, 0.8477, 0.7866], ["F", "2i", 0.2417, 0.354, 0.0228], ["F", "2i", 0.3449, 0.8217, 0.2544], ["F", "2i", 0.3658, 0.9314, 0.9275]], "relaxed_in": "r²SCAN+rVV10", "starting_structure": "a measured one from the Crystallography Open Database"}, "values": {"r²SCAN_gap_without_the_coupling_eV": 2.51, "r²SCAN_gap_with_the_coupling_eV": 2.51, "valence_top_at": "zone-boundary point k = (0.5, −0.5, 0.5)", "conduction_bottom_at": "Γ", "valence_spin_splitting_meV": 0, "valence_spin_splitting_coefficient_α_eV_Å": 0, "conduction_spin_splitting_meV": 0, "conduction_spin_splitting_coefficient_α_eV_Å": 0}, "ground_state": {"method": "r²SCAN+rVV10", "program": "dft", "energy_above_hull_meV_per_atom": 344, "magnetic_order": "none"}, "notes_on_the_results": {"notes": ["Without the coupling, the valence edge at the zone-boundary point k = (0.5, −0.5, 0) has three levels within 194 meV. With it, the second pair of levels there lies 180 meV lower than the first, and the third 194 meV lower. The closest fit to one threefold level has a split-off energy of 1.0 meV. That doesn't count as a value, since unrelated levels can fit so small an energy by chance.", "Without the coupling, the conduction edge isn't a threefold level that lies clear of the other bands, so it gets no split-off energy.", "The remaining notes are on the crystal's structure and ground state.", "The crystal's relaxation moved far from the starting structure.", "Its volume ends 11% smaller and its cell's a ends 15% shorter than in the measured structure from which it began. The calculation leaves out thermal and zero-point expansion."]}, "run_times": {"this_property": ["r²SCAN single point, 2 runs (42 atoms): 13 s (24 k-points) and 40 s (98 k-points) on 16 vCPUs (Intel Xeon).", "r²SCAN single point with band energies, 2 runs (42 atoms, 24 k-points): 10 s (bands at 29 k-points) and 37 s (bands at 96 k-points) on 16 vCPUs (Intel Xeon).", "r²SCAN+SOC single point with band energies (42 atoms, 24 k-points, with a search for the band edges over many further k-points): 52 s on 16 vCPUs (Intel Xeon).", "Together these used 41 vCPU-minutes."]}}